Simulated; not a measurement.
{"title": "H₂O breaking the last Si–O back bond of (*O)Si(OH)₃, on amorphous SiO₂ with 4.1 OH per nm² (after 1 H₂O), at site 2", "sort": "cleavage of the last back bond", "process": "chemical etching, by neutral molecules or atoms in a vacuum, with no ions, light or solvent", "equation": "(*O)Si(OH)₃ + H₂O(g) → *OH + Si(OH)₄(g)", "notation": "A star marks an atom that is bound to the rest of the solid, a dot a dangling bond, and (g) one molecule or atom in the gas.", "surface": "amorphous SiO₂ with 4.1 OH per nm². The surface had already been through (*O)₂Si(OH)₂ + H₂O(g) → (*O)Si(OH)₃ + *OH. Each earlier step gave the lowest such product that a search found, whatever its barrier. The values are those of this slab's site 2 alone, and a glass's other sites can differ widely, even with the same formula.", "molecules": ["H₂O, water"], "series": [{"series": "A molecule breaks one of a surface atom's bonds (the etchant: H₂O; the surface: amorphous SiO₂ with 4.1 OH per nm²; the site: 2; the bond: to *O (a back bond); the atom's end groups: (OH)₃; the atom's bonds to the solid: 1; the earlier steps: 1 × H₂O)", "what_changes": "the proton's relay", "here": "none"}, {"series": "A molecule breaks one of a surface atom's bonds (the etchant: H₂O; the proton's relay: none; the atom's end groups: (OH)₃; the atom's bonds to the solid: 1; the earlier steps: 1 × H₂O; the kind of bond: one to the solid)", "what_changes": "the surface and its site", "here": "amorphous SiO₂ with 4.1 OH per nm²; site 2; (*O)Si(OH)₃; bond to *O (a back bond)"}, {"series": "A molecule breaks one of a surface atom's bonds (the etchant: H₂O; the proton's relay: none; the surface: amorphous SiO₂ with 4.1 OH per nm²; the site: 2; the atom's end groups at first: (OH)₂; the kind of bond: one to the solid; the earlier steps' gas: H₂O)", "what_changes": "the number of earlier steps on that atom", "here": "1, (*O)Si(OH)₃, bond to *O (a back bond)"}], "method": {"slab": "The slab was cut from a glass that the learned potential PET-MAD-S 1.6 quenched from the melt, and that r²SCAN+rVV10 relaxed to zero stress. Its lower part is held, and the cut bonds there are capped with H or OH. That potential chose which silanols to condense, and annealed the top, and r²SCAN+rVV10 then chose among several forms. For this record DFT relaxed all but the 34 held atoms of the slab's 104 (Si₂₉H₁₄O₆₁), in a periodic cell of 12.05 by 12.04 Å at 91° (1.45 nm²) that is 25 Å high.", "dft": "Plane-wave PAW DFT, with a cutoff of 540 eV (around which the plane waves fade out), the Γ point alone, Gaussian smearing of 0.01 eV and a dipole correction. Each gas is one molecule in a box, at the same cutoff. Structures were converged on r²SCAN+rVV10's own forces, to 0.03 eV/Å unless a doubt says otherwise, by our optimiser, in which a learned potential only chooses the next point. Each energy is then a single point with a search for lower electronic states, magnetic ones included. The values in HSE06-D3(BJ), rev-vdW-DF2, RPBE and ωB97M-V are such single points on r²SCAN+rVV10's structures, and not those methods' own minima or saddles. RPBE has no dispersion term, so can put a state that dispersion binds, as it does a large adsorbed molecule, far too high.", "search": "Paths were searched with the potential PET-MAD (PET-MAD-S 1.6, learned from r²SCAN without spin), with D3(BJ) added. From 1 choice of reacting atoms it relaxed 218 poses with the bonds half made, tried to climb from 27 of them to saddles, and drove the bonds from 16 other starts, and found 41 paths, repeats included. 6 of the lowest paths were then tried in DFT. The record gives one that runs downhill from the gas if there is one, and otherwise the lowest, preferring those without side reactions. Each saddle has a negative curvature in DFT, and was followed down on both sides. A lower path, or another reaction altogether, may exist. Any barrier between the gas and the path's start wasn't searched for in DFT. Beside those counts, a second search from 36 new starts, with another learned potential, offered DFT two further paths. The lowest product was also sought by a second search, from new starts.", "clusters": "A value “on a cluster” is the slab's in ωB97M-V, plus the named method's less ωB97M-V's on H8O5Si2, which is cut from each structure around the reacting atoms, with H on its 3 cut bonds. A gas is its own cluster. Those runs are the DFT code's, all-electron and scalar-relativistic, with the functionals in x2c-TZVPPall with added diffuse functions, and with no counterpoise correction. CCSD(T) is on restricted Hartree–Fock orbitals, with a frozen core and frozen natural orbitals, in x2c-TZVPPall, and MP2 adds the step to x2c-QZVPPall with diffuse functions, without extrapolating. Whatever the cluster leaves out, such as most of a molecule's binding by dispersion, stays the hybrid's. As a test of the cut, the change from r²SCAN+rVV10 to ωB97M-V in the barrier differs by 0.08 eV between cluster and slab, or 5% of that value. The lowest product has a cluster of its own, around its reacting atoms and any other changed bonds, which is cut from the surface before the step too. No test of that cut is given.", "zero_point_terms": "They are harmonic, from the vibrations of 12 atoms at and around the reacting bonds, with all the others held.", "warnings": "The optimiser's points go through the program's interface for dynamics, which can warn of a trajectory's energy whenever the search jumps to an unrelated structure. A real change of electronic state at a given structure shows against its single point, and is then listed as a doubt."}, "known_errors": ["Where 17 saddles from the same search were set against experiments, mostly for small molecules on silicon and metals, r²SCAN+rVV10's energy from the gas was off by 0.38 eV on average (70% of their mean size), and too low in 16. Against seven measured activation energies of eliminations from silanes, halodisilanes and germanes in the gas, r²SCAN+rVV10 with zero-point terms was off by 0.18 eV on average (8%), and missed our mark on the changes between like reactions (0.28 eV off, or about 100% of their mean size). On those molecules ωB97M-V (7%) and CCSD(T) (5%) met our marks. The highest step of one atom's removal didn't predict the measured activation energies of eight whole etches of Si and SiO₂, and missed our mark. Three of those, all by halogens or their atoms, had a stage for which no path to a stable product was found, and the other five were off by 0.8 eV on average (about 80%).", "In a random 44 steps with a whole barrier, a harder search from another seed moved that by a mean 0.04 eV (3%), and lowered no highest saddle by over 0.05 eV, but in two it found only a barrier 0.3 or 0.5 eV (5 or 48%) higher. Of eight with a partial or stray path, it lowered one by 1.05 eV (75% of those barriers' mean). Of 11 with no barrier, it gave a saddle in one. ", "Energies are electronic ones, extrapolated to no smearing, with no zero-point, thermal or entropy terms and no spin–orbit coupling. They hold for this slab and coverage, and the slab's size wasn't varied for this case.", "A surface that earlier steps prepared may not be in its lowest form. "], "doubts": ["This is one patch of 1.5 nm² of one glass, whose sites differ from each other and from other patches'. It has strained small rings, and hollows about 5 Å deep.", "Some of these results are doubtful; see the notes after them."], "reacting_bonds": {"mechanism_searched": "The reacting Si atom gains OH, and the O atom from which it parts gains H.", "site_and_mechanism": "directly", "bonds_to_form": ["Si72–O105", "O60–H106"], "bonds_to_break": ["O105–H106", "Si72–O60"]}, "outcome": "Two saddles were found on the path. The step's largest rise is from the adsorbed complex to the products apart.", "values": [{"quantity": "barrier", "definition": "The energy of saddle 2 less that of the adsorbed complex. It's the path's largest rise from a minimum to a later saddle. The path itself starts 0.70 eV above the latter, and no barrier between those two was calculated.", "eV": {"r²SCAN+rVV10": 1.62, "CCSD(T) on a cluster": 1.74, "HSE06-D3(BJ)": 1.71, "rev-vdW-DF2": 1.59, "RPBE": 1.69, "ωB97M-V": 1.66}, "agreement": "The slab's 4 methods with dispersion span 0.12 eV, or 7% of r²SCAN+rVV10's value.", "zero_point_term_to_add_eV": {"r²SCAN+rVV10": -0.1}}, {"quantity": "saddle's energy from the gas", "definition": "The energy of saddle 2 less that of the reactants apart. It's negative where the saddle lies below the gas's level.", "eV": {"r²SCAN+rVV10": 0.83, "CCSD(T) on a cluster": 1.05, "HSE06-D3(BJ)": 0.97, "rev-vdW-DF2": 0.85, "RPBE": 1.34, "ωB97M-V": 0.96}, "agreement": "The slab's 4 methods with dispersion agree on the sign, and span 0.14 eV, or 17% of r²SCAN+rVV10's value. RPBE, without dispersion, has the same sign as r²SCAN+rVV10.", "zero_point_term_to_add_eV": {"r²SCAN+rVV10": 0.01}}, {"quantity": "reverse barrier", "definition": "The energy of saddle 2 less that of the path's end. It's the largest such rise on the way back from the path's end.", "eV": {"r²SCAN+rVV10": 1.27, "CCSD(T) on a cluster": 1.41, "HSE06-D3(BJ)": 1.35, "rev-vdW-DF2": 1.3, "RPBE": 1.71, "ωB97M-V": 1.35}, "agreement": "The slab's 4 methods with dispersion span 0.08 eV, or 6% of r²SCAN+rVV10's value.", "zero_point_term_to_add_eV": {"r²SCAN+rVV10": -0.07}}, {"quantity": "largest rise", "definition": "Each method's own largest rise from one state to a later one, between the reactants and the products, among the states that it calculated. In r²SCAN+rVV10 it's from the adsorbed complex to the products apart.", "eV": {"r²SCAN+rVV10": 1.67, "CCSD(T) on a cluster": 1.74, "HSE06-D3(BJ)": 1.71, "rev-vdW-DF2": 1.59, "RPBE": 1.69, "ωB97M-V": 1.66}, "agreement": "The slab's 4 methods with dispersion span 0.12 eV, or 7% of r²SCAN+rVV10's value.", "zero_point_term_to_add_eV": {"r²SCAN+rVV10": -0.11}}, {"quantity": "adsorption energy", "definition": "The energy of the adsorbed complex less that of the reactants apart. It's negative where the gas binds, before it reacts. Only places near the reacting sites were searched.", "eV": {"r²SCAN+rVV10": -0.79, "CCSD(T) on a cluster": -0.69, "HSE06-D3(BJ)": -0.74, "rev-vdW-DF2": -0.74, "RPBE": -0.35, "ωB97M-V": -0.7}, "agreement": "The slab's 4 methods with dispersion agree on the sign, and span 0.09 eV, or 11% of r²SCAN+rVV10's value. RPBE, without dispersion, has the same sign as r²SCAN+rVV10.", "zero_point_term_to_add_eV": {"r²SCAN+rVV10": 0.11}}, {"quantity": "reaction energy", "definition": "The energy of the products apart less that of the reactants apart. It's negative where the step releases energy. The surface after was relaxed from this path's end, and may not be in its lowest form.", "eV": {"r²SCAN+rVV10": 0.89, "CCSD(T) on a cluster": 0.85, "HSE06-D3(BJ)": 0.9, "rev-vdW-DF2": 0.75, "RPBE": -0.17, "ωB97M-V": 0.84}, "agreement": "The slab's 4 methods with dispersion agree on the sign, and span 0.15 eV, or 17% of r²SCAN+rVV10's value. RPBE, without dispersion, has the opposite sign to r²SCAN+rVV10.", "zero_point_term_to_add_eV": {"r²SCAN+rVV10": 0.0}}, {"quantity": "reaction energy to the lowest product found", "definition": "The same equation's energy, to the lowest product of a separate search over sites and conformers, which a learned potential proposed and DFT relaxed. No path to that product was calculated. This case's series take this value. Its route or site: directly. In it O60 is bonded to H106 and Si46; H106 is bonded to O60.", "eV": {"r²SCAN+rVV10": 0.75, "CCSD(T) on a cluster": 0.72, "HSE06-D3(BJ)": 0.77, "rev-vdW-DF2": 0.61, "RPBE": -0.26, "ωB97M-V": 0.71}, "agreement": "The slab's 4 methods with dispersion agree on the sign, and span 0.16 eV, or 21% of r²SCAN+rVV10's value. RPBE, without dispersion, has the opposite sign to r²SCAN+rVV10."}, {"quantity": "reaction energy before anything leaves", "definition": "The energy of the path's end less that of the reactants apart.", "eV": {"r²SCAN+rVV10": -0.43, "CCSD(T) on a cluster": -0.36, "HSE06-D3(BJ)": -0.38, "rev-vdW-DF2": -0.46, "RPBE": -0.37, "ωB97M-V": -0.39}, "agreement": "The slab's 4 methods with dispersion agree on the sign, and span 0.08 eV, or 19% of r²SCAN+rVV10's value. RPBE, without dispersion, has the same sign as r²SCAN+rVV10.", "zero_point_term_to_add_eV": {"r²SCAN+rVV10": 0.08}}, {"quantity": "desorption energy of what leaves", "definition": "The energy of the products apart less that of the path's end. It includes the surface's relaxation afterwards, and no barrier to it was searched for.", "eV": {"r²SCAN+rVV10": 1.32, "CCSD(T) on a cluster": 1.21, "HSE06-D3(BJ)": 1.28, "rev-vdW-DF2": 1.21, "RPBE": 0.2, "ωB97M-V": 1.22}, "agreement": "The slab's 4 methods with dispersion agree on the sign, and span 0.11 eV, or 8% of r²SCAN+rVV10's value. RPBE, without dispersion, has the same sign as r²SCAN+rVV10.", "zero_point_term_to_add_eV": {"r²SCAN+rVV10": -0.08}}], "rate_constants": {"about": "log₁₀ of rates in s⁻¹ over one saddle at one site, by harmonic transition-state theory. Each takes its method's energies, and r²SCAN+rVV10's quantum vibrations of the atoms that the zero-point terms cover, with those under 50 cm⁻¹ raised to that. The spread is that of the methods with dispersion. It isn't the whole error, since tunnelling, other paths, anharmonic motion and the other atoms' entropy are left out. None is given where a barrier is too low for the theory, or from a molecule that the method binds by under 3kT. They haven't been checked against measurements, and aren't rates of growth or etching.", "tables": [{"of": "From the gas over saddle 2. It's for a free site and an ideal gas at 1 Torr, and holds while adsorbed molecules mostly desorb again. None is given where they would mostly fill the site.", "rates": [{"celsius": 25, "log10_per_second": {"r²SCAN+rVV10": null, "CCSD(T) on a cluster": -15.7, "HSE06-D3(BJ)": null, "rev-vdW-DF2": null, "RPBE": -20.5, "ωB97M-V": -14.0}}, {"celsius": 250, "log10_per_second": {"r²SCAN+rVV10": -6.1, "CCSD(T) on a cluster": -8.2, "HSE06-D3(BJ)": -7.4, "rev-vdW-DF2": -6.2, "RPBE": -10.9, "ωB97M-V": -7.2}, "spread_in_decades": 2.1}, {"celsius": 600, "log10_per_second": {"r²SCAN+rVV10": -2.8, "CCSD(T) on a cluster": -4.0, "HSE06-D3(BJ)": -3.6, "rev-vdW-DF2": -2.9, "RPBE": -5.7, "ωB97M-V": -3.5}, "spread_in_decades": 1.2}]}, {"of": "From the adsorbed complex over saddle 2. The molecule can desorb instead, so this doesn't rank gases by how readily they react.", "rates": [{"celsius": 25, "log10_per_second": {"r²SCAN+rVV10": -13.2, "CCSD(T) on a cluster": -15.3, "HSE06-D3(BJ)": -14.7, "rev-vdW-DF2": -12.7, "RPBE": -14.4, "ωB97M-V": -13.8}, "spread_in_decades": 2.6}, {"celsius": 250, "log10_per_second": {"r²SCAN+rVV10": -2.1, "CCSD(T) on a cluster": -3.3, "HSE06-D3(BJ)": -3.0, "rev-vdW-DF2": -1.9, "RPBE": -2.8, "ωB97M-V": -2.5}, "spread_in_decades": 1.4}, {"celsius": 600, "log10_per_second": {"r²SCAN+rVV10": 3.7, "CCSD(T) on a cluster": 3.0, "HSE06-D3(BJ)": 3.2, "rev-vdW-DF2": 3.9, "RPBE": 3.3, "ωB97M-V": 3.5}, "spread_in_decades": 0.9}]}, {"of": "Backwards from the path's end over saddle 2. The molecule can desorb instead, so this doesn't rank gases by how readily they react.", "rates": [{"celsius": 25, "log10_per_second": {"r²SCAN+rVV10": -8.4, "CCSD(T) on a cluster": -10.9, "HSE06-D3(BJ)": -9.9, "rev-vdW-DF2": -9.0, "RPBE": -15.9, "ωB97M-V": -9.8}, "spread_in_decades": 2.5}, {"celsius": 250, "log10_per_second": {"r²SCAN+rVV10": 0.2, "CCSD(T) on a cluster": -1.2, "HSE06-D3(BJ)": -0.6, "rev-vdW-DF2": -0.1, "RPBE": null, "ωB97M-V": -0.6}, "spread_in_decades": 1.4}, {"celsius": 600, "log10_per_second": {"r²SCAN+rVV10": 4.8, "CCSD(T) on a cluster": 4.0, "HSE06-D3(BJ)": 4.3, "rev-vdW-DF2": 4.6, "RPBE": null, "ωB97M-V": 4.3}, "spread_in_decades": 0.8}]}]}, "states": {"about": "All of these are r²SCAN+rVV10's, unless a key names another method. An atom's number is its place in the cell, and a bonded neighbour is any atom within about 1.3 times the sum of the covalent radii, which at a saddle can be a mere contact. Energies count from the surface before the step, with any arriving gas far away. An imaginary wavenumber is from DFT's curvature along a direction that the optimiser's model gave, so its size is a lower limit. Stiff vibrations are the harmonic ones above 1300 cm⁻¹, of the atoms around the reacting bonds alone. A slab's gap and edges are those of the whole thin slab at its k-points, surface states and underside included, so they aren't the material's own. Where a molecule has no bound empty level, its LUMO is a state of its box. The dipole is the whole cell's, and is positive where its positive end is on top.", "in_order": [{"state": "the surface before the step", "is": "a minimum", "lengths_Å": {"Si72–O60": 1.64}, "stiff_vibrations_per_cm": [3433, 3678, 3851], "bonded_neighbours_Å": {"O60": "Si46 1.61, Si72 1.64", "Si72": "O102 1.61, O94 1.62, O96 1.63, O60 1.64"}, "bader_charges_e": {"O60": -1.68, "Si72": 3.34}, "gap_eV": {"r²SCAN+rVV10": 6.21, "HSE06-D3(BJ)": 7.33}, "band_edges_from_the_vacuum_eV": {"r²SCAN+rVV10": {"highest_filled": -8.16, "lowest_empty": -1.95}, "HSE06-D3(BJ)": {"highest_filled": -9.09, "lowest_empty": -1.76}}, "dipole_e_Å": -0.5, "angles_deg": {"Si72–O60–Si46": 127}}, {"state": "the arriving gas", "is": "a molecule of H₂O", "lengths_Å": {"O105–H106": 0.96}, "stiff_vibrations_per_cm": [1642, 3811, 3913], "bonded_neighbours_Å": {"O105": "H106 0.96, H107 0.96", "H106": "O105 0.96"}, "bader_charges_e": {"O105": -1.13, "H106": 0.57}, "homo_lumo_gap_eV": {"r²SCAN+rVV10": 7.22, "HSE06-D3(BJ)": 7.97}}, {"state": "the adsorbed complex", "is": "a minimum off the path, the lowest that was found with the gas whole, which may lie at another site", "energy_eV": -0.79, "lengths_Å": {"O105–H106": 0.98, "H106–O98": 1.8, "O105–H93": 1.87}, "stiff_vibrations_per_cm": [1660, 3362, 3396, 3554, 3836, 3858], "bonded_neighbours_Å": {"H93": "O92 0.97", "O98": "H99 1.00, Si74 1.61", "O105": "H107 0.96, H106 0.98", "H106": "O105 0.98"}, "bader_charges_e": {"H93": 0.64, "O98": -1.5, "O105": -1.2, "H106": 0.63, "sum over the atoms from the gas": 0.02}, "gap_eV": {"r²SCAN+rVV10": 6.22, "HSE06-D3(BJ)": 7.35}, "dipole_e_Å": -0.35}, {"state": "the path's start", "is": "a minimum", "energy_eV": -0.08, "lengths_Å": {"Si72–O105": 3.75, "O60–H106": 2.34, "O105–H106": 0.97, "Si72–O60": 1.68}}, {"state": "saddle 1", "is": "a saddle", "energy_eV": 0.39, "lengths_Å": {"Si72–O105": 2.19, "O60–H106": 2.19, "O105–H106": 0.96, "Si72–O60": 1.67}, "angles_deg": {"H106–O105–Si72": 108, "O60–Si72–O105": 75, "O105–H106–O60": 90, "Si72–O60–H106": 86}, "imaginary_wavenumber_per_cm": 58, "stiff_vibrations_per_cm": [1624, 3563, 3657, 3815, 3826, 3839], "bonded_neighbours_Å": {"O60": "Si46 1.62, Si72 1.67", "Si72": "O96 1.65, O94 1.66, O102 1.67, O60 1.67, O105 2.19", "O105": "H106 0.96, H107 0.97, Si72 2.19", "H106": "O105 0.96"}, "bader_charges_e": {"O60": -1.67, "Si72": 3.34, "O105": -1.25, "H106": 0.61}, "gap_eV": {"r²SCAN+rVV10": 5.85, "HSE06-D3(BJ)": 6.97}, "dipole_e_Å": -0.28}, {"state": "intermediate 1", "is": "a minimum", "energy_eV": 0.39, "lengths_Å": {"Si72–O105": 2.08, "O60–H106": 2.13, "O105–H106": 0.96, "Si72–O60": 1.68}}, {"state": "saddle 2", "is": "a saddle", "energy_eV": 0.83, "lengths_Å": {"Si72–O105": 1.74, "O60–H106": 1.27, "O105–H106": 1.13, "Si72–O60": 2.09}, "angles_deg": {"H106–O105–Si72": 88, "O60–Si72–O105": 69, "O105–H106–O60": 132, "Si72–O60–H106": 70}, "imaginary_wavenumber_per_cm": 672, "stiff_vibrations_per_cm": [2003, 3296, 3707, 3847, 3865], "bonded_neighbours_Å": {"O60": "Si46 1.59, Si72 2.09", "Si72": "O102 1.63, O96 1.65, O94 1.67, O105 1.74, O60 2.09", "O105": "H107 0.99, H106 1.13, Si72 1.74", "H106": "O105 1.13"}, "bader_charges_e": {"O60": -1.58, "Si72": 3.32, "O105": -1.41, "H106": 0.66}, "gap_eV": {"r²SCAN+rVV10": 6.14, "HSE06-D3(BJ)": 7.25}, "dipole_e_Å": -0.25}, {"state": "the path's end", "is": "a minimum", "energy_eV": -0.43, "lengths_Å": {"Si72–O105": 1.65, "O60–H106": 0.97, "O105–H106": 1.86, "Si72–O60": 3.7}, "stiff_vibrations_per_cm": [3451, 3468, 3606, 3704, 3894], "bonded_neighbours_Å": {"O60": "H106 0.97, Si46 1.59", "Si72": "O94 1.61, O102 1.62, O96 1.64, O105 1.65", "O105": "H107 0.98, Si72 1.65", "H106": "O60 0.97"}, "bader_charges_e": {"O60": -1.48, "Si72": 3.33, "O105": -1.47, "H106": 0.65}, "gap_eV": {"r²SCAN+rVV10": 6.32, "HSE06-D3(BJ)": 7.41}, "dipole_e_Å": -0.18}, {"state": "the surface after the step", "is": "a minimum", "lengths_Å": {"O60–H106": 0.97}, "stiff_vibrations_per_cm": [3627], "bonded_neighbours_Å": {"O60": "H106 0.97, Si46 1.60", "H106": "O60 0.97"}, "bader_charges_e": {"O60": -1.47, "H106": 0.64}, "gap_eV": {"r²SCAN+rVV10": 6.3, "HSE06-D3(BJ)": 7.34}, "band_edges_from_the_vacuum_eV": {"r²SCAN+rVV10": {"highest_filled": -7.86, "lowest_empty": -1.56}, "HSE06-D3(BJ)": {"highest_filled": -8.78, "lowest_empty": -1.44}}, "dipole_e_Å": -0.11}, {"state": "the leaving gas", "is": "a molecule of SiH₄O₄", "lengths_Å": {"Si72–O105": 1.63}, "stiff_vibrations_per_cm": [3884, 3885, 3887, 3888], "bonded_neighbours_Å": {"Si72": "O102 1.63, O105 1.63, O96 1.63, O94 1.63", "O105": "H107 0.96, Si72 1.63"}, "bader_charges_e": {"Si72": 3.33, "O105": -1.43}, "homo_lumo_gap_eV": {"r²SCAN+rVV10": 7.24, "HSE06-D3(BJ)": 7.96}}]}, "structures": {"about": "Positions in Å of the reacting groups and the atoms that hold them, with the vacuum along +z. The minima and saddles are r²SCAN+rVV10's. The slab is periodic in its plane, so two bonded atoms may be printed a cell apart.", "the path's start": "Si46 7.60 7.07 11.97; O60 7.62 5.98 13.18; Si72 6.75 6.24 14.59; O94 7.22 5.22 15.72; H95 6.84 4.33 15.80; O96 7.25 7.64 15.26; H97 6.99 8.53 14.98; O102 5.16 6.11 14.33; H104 4.77 6.14 13.45; O105 9.54 3.75 14.68; H106 8.97 4.38 14.23; H107 10.12 4.30 15.24", "saddle 1": "Si46 7.52 7.09 11.95; O60 7.38 5.92 13.06; Si72 6.73 6.08 14.59; O94 6.28 4.79 15.53; H95 5.35 4.88 15.77; O96 7.45 7.31 15.42; H97 7.01 8.17 15.35; O102 5.21 6.73 14.38; H104 4.60 6.31 13.75; O105 8.60 4.99 14.90; H106 9.01 4.85 14.04; H107 9.31 5.06 15.57", "saddle 2": "Si46 7.61 7.06 11.95; O60 7.70 5.88 13.01; Si72 6.97 5.77 14.97; O94 6.72 5.11 16.48; H95 5.85 5.28 16.86; O96 7.36 7.33 15.32; H97 6.93 8.09 14.89; O102 5.49 5.48 14.35; H104 5.35 5.63 13.41; O105 8.46 4.89 14.81; H106 8.53 5.25 13.75; H107 9.23 5.04 15.42", "the path's end": "Si46 7.63 7.01 11.96; O60 7.89 5.74 12.89; Si72 6.85 6.89 16.25; O94 6.33 6.49 17.72; H95 5.60 6.99 18.11; O96 7.84 8.20 16.23; H97 7.46 9.04 15.90; O102 5.59 7.08 15.26; H104 5.79 7.35 14.35; O105 7.78 5.63 15.72; H106 7.84 5.73 13.86; H107 8.74 5.64 15.89"}, "notes_on_the_results": {"doubts": ["The path's start lies 0.70 eV above the adsorbed complex. No path up to it was converged, so a higher saddle may lie there."]}, "run_times": ["search for the lowest product with the learned potential PET-MAD and D3(BJ), 2 runs (104 to 107 atoms): 358 to 434 s each on 16 vCPUs (Intel Xeon).", "r²SCAN+rVV10 relaxation, with the learned potential PET-MAD choosing the steps, 14 runs (98 to 107 atoms): 36 to 448 s each on 16 vCPUs (AMD EPYC, Intel Xeon).", "r²SCAN+rVV10 single point, with a search for lower electronic states, 19 runs (98 to 107 atoms): 41 to 260 s each on 16 vCPUs (AMD EPYC, Intel Xeon, Intel Xeon 6975P-C, Intel Xeon Platinum 8259CL).", "r²SCAN+rVV10 relaxation of a molecule in the DFT code, with the learned potential PET-MAD choosing the steps, 3 runs (3 to 9 atoms): 9 to 54 s each on 8 vCPUs (AMD EPYC, Intel Xeon).", "r²SCAN+rVV10 single point of a molecule in the DFT code, with a search for lower electronic states, 3 runs (3 to 9 atoms): 13 to 70 s each on 8 vCPUs (AMD EPYC, Intel Xeon).", "relaxations with the learned potential PET-MAD and D3(BJ) (104 atoms): 486 s on 8 vCPUs (AMD EPYC).", "search for the step's paths with the learned potential PET-MAD and D3(BJ) (107 atoms): 3,327 s on 16 vCPUs (AMD EPYC).", "starts for a second search with the learned potential PET-MAD and D3(BJ) (107 atoms): 271 s on 8 vCPUs (Intel Xeon).", "searches for saddles and their ends with a learned potential, and not DFT (107 atoms): 97 s on one shared H100.", "single points on a second search's paths with the learned potential PET-MAD and D3(BJ) (107 atoms): 338 s on 4 vCPUs (Intel Xeon).", "r²SCAN+rVV10 search for saddles and their ends in the DFT code, with the learned potential PET-MAD choosing the steps (107 atoms): 3,564 s on 16 vCPUs (Intel Xeon).", "first guesses at the step's saddles with the learned potential PET-MAD and D3(BJ) (107 atoms): 440 s on 16 vCPUs (AMD EPYC).", "relaxations with a learned potential, and not DFT (98 atoms): 25 s on one shared H100.", "checks of the proposed structures with the learned potential PET-MAD and D3(BJ) (107 atoms): 104 s on 8 vCPUs (AMD EPYC).", "rev-vdW-DF2 single point, with a search for lower electronic states, 2 runs (98 to 104 atoms): 44 to 73 s each on 16 vCPUs (Intel Xeon, Intel Xeon 6975P-C).", "RPBE single point, with a search for lower electronic states, 2 runs (98 to 104 atoms): 28 to 34 s each on 16 vCPUs (Intel Xeon, Intel Xeon 6975P-C).", "HSE06-D3(BJ) single point, with a search for lower electronic states, 2 runs (98 to 104 atoms): 126 to 545 s each on 16 vCPUs (AMD EPYC, Intel Xeon).", "ωB97M-V single point, with a search for lower electronic states, 2 runs (98 to 104 atoms): 575 to 641 s each on 16 vCPUs (Intel Xeon 6975P-C).", "rev-vdW-DF2 single point of a molecule in the DFT code, with a search for lower electronic states, 2 runs (3 to 9 atoms): 9 to 14 s each on 8 vCPUs (AMD EPYC).", "RPBE single point of a molecule in the DFT code, with a search for lower electronic states, 2 runs (3 to 9 atoms): 6 to 7 s each on 8 vCPUs (AMD EPYC).", "HSE06-D3(BJ) single point of a molecule in the DFT code, with a search for lower electronic states, 2 runs (3 to 9 atoms): 11 to 20 s each on 8 vCPUs (AMD EPYC).", "ωB97M-V single point of a molecule in the DFT code, with a search for lower electronic states, 2 runs (3 to 9 atoms): 30 to 46 s each on 8 vCPUs (AMD EPYC).", "rev-vdW-DF2 single points on 5 structures in the DFT code, with a search for lower electronic states (107 atoms): 273 s on 16 vCPUs (AMD EPYC).", "RPBE single points on 5 structures in the DFT code, with a search for lower electronic states (107 atoms): 191 s on 16 vCPUs (Intel Xeon).", "HSE06-D3(BJ) single points on 5 structures in the DFT code, with a search for lower electronic states (107 atoms): 2,593 s on 16 vCPUs (Intel Xeon 6975P-C).", "ωB97M-V single points on 5 structures in the DFT code, with a search for lower electronic states (107 atoms): 4,321 s on 16 vCPUs (Intel Xeon 6975P-C).", "r²SCAN+rVV10 force constants by finite differences in the DFT code, 6 runs (98 to 107 atoms): 190 to 4,919 s each on 16 vCPUs (AMD EPYC, Intel Xeon, Intel Xeon 6975P-C).", "r²SCAN+rVV10 force constants by finite differences in the DFT code, 2 runs (3 to 9 atoms): 32 to 176 s each on 8 vCPUs (AMD EPYC).", "single points of a molecule or a capped cluster in HSE06-D3(BJ), ωB97M-V, r²SCAN+rVV10, in a triple-zeta basis, in the DFT code, 9 runs (3 to 15 atoms): 2 to 22 s each on 8 vCPUs (AMD EPYC, AMD EPYC 9755, Intel Xeon).", "CCSD(T) of a molecule or a capped cluster in a triple-zeta basis, with MP2 in a quadruple-zeta one, in the DFT code, 5 runs (12 to 15 atoms): 33 to 71 s each on 16 vCPUs (AMD EPYC, Intel Xeon).", "CCSD(T) of a molecule or a capped cluster in a triple-zeta basis, with MP2 in a quadruple-zeta one, in the DFT code, 4 runs (3 to 9 atoms): 3 to 20 s each on 8 vCPUs (AMD EPYC, AMD EPYC 9755, Intel Xeon)."]}